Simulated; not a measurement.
{"material": "amorphous SiO₂/largely crystalline HfO₂ with an oxide layer of 75% Po and 25% Ta", "family": "dipole layers between amorphous silica and largely crystalline hafnia", "design": {"dopant": "Po", "codopant": "Ta", "share": 25}, "added_cations_1e14_per_cm2": {"Po": 5.44, "Ta": 1.81}, "method": "Learned potentials made this structure. NEP89 quenched the two films, and PET-MAD relaxed them, and then, with every mass set to 25 u, melted the middle of the stack at 5000 K, held it at 3200 K for 4.5 ps, cooled it to 1400 K in 9 ps and then to 100 K, and relaxed it. r²SCAN at 500 eV (PAW, Γ point, dipole correction) then relaxed it for up to 12 steps, towards 0.12 eV/Å. Atoms tagged 0 stayed where the potentials put them, and those tagged 2 moved as one body. The undoped stacks' and crystalline oxides' values were calculated beforehand in the DFT code, with the same PAW files. A threshold shift is the vacuum step of a blank, which is the same stack with a layer of HfO₂, less this stack's.", "check_against_measurements": "This method missed its check: for six elements, differences between mean shifts were 0.32 V off, where 0.25 was allowed and predicting no change gives 0.44. That supports a large change's direction, and not its size. The other quantities are unchecked. No measured shift was compared for Po.", "limits": "There is no silicon channel, gate metal or fixed charge, and the layer was put at the interface by hand. The potentials have no explicit long-range electrostatics. PET-MAD's energies favour large dipoles more than r²SCAN's do, so it probably exaggerates differences between layers. The slab's free faces can set its gap. The melt's height is fixed by an assumed volume for each oxide, which the added thickness mostly repeats.", "note": "This is one small glass. Its step scatters from glass to glass by 0.6 to 1.2 V, depending on the layer, so only the mean of many is a prediction. A state's shares are as the DFT code divides it among the atoms, and another division would give other shares.", "zero_of_the_shifts": "The blank only adds HfO₂ to HfO₂, which should shift nothing, yet its vacuum step lies 0.26 ± 0.05 V from that of the stack with no layer, for an unknown cause. So the zero of these shifts is unsure by about that much, and those from the blank were mostly more negative than the measured ones.", "threshold_shift_of_all_cells_V": {"mean": -0.857, "standard_error": 0.063, "cells": 126, "mean_from_the_stack_with_no_layer": -0.587}, "r2SCAN": {"vacuum_step_hafnia_less_silica_eV": -1.042, "slab_gap_eV": 3.527, "highest_filled_state_shares": {"Si": 0.0, "O": 0.94, "Hf": 0.06, "Po": 0.0, "Ta": 0.0}, "lowest_empty_state_shares": {"Si": 0.01, "O": 0.45, "Hf": 0.03, "Po": 0.36, "Ta": 0.14}, "threshold_shift_V": -0.486, "largest_force_left_eV_per_angstrom": 0.117, "dopants": {"Po": {"effective_coordination_number": 3.82, "oxygen_bond_angstrom": 2.082, "share_of_its_oxygens_on_Si": 0.68, "share_of_its_oxygens_on_Hf": 0.23}, "Ta": {"effective_coordination_number": 5.56, "oxygen_bond_angstrom": 1.968, "share_of_its_oxygens_on_Si": 0.36, "share_of_its_oxygens_on_Hf": 0.45}}, "Si_O_Si_bridges": 39, "oxygens_on_one_Si": 18, "O_O_bonds": 0}, "structure_from_the_learned_potentials": {"cell_angstrom": [10.5, 10.5, 30.0], "elements": "Si O O O O O O O O O Si O Si O O Si Si Si O O O O Si O O O O O Si O O Si O O O Si Si O O O O O O O O Si O Si O O Si Si Si O Si Si Si Si O O Si O O Si O O O Si O O Si O O O Hf Hf Hf O O Hf Hf O O O O Hf O O O Hf O O Hf O O O Hf O O Hf Hf Hf O Hf O O O O Hf O Hf O O O Hf Hf O O O O Hf O Hf O Hf O O O O Hf O O O O O O O Hf O O O O Hf Hf Po O Po O O O O O O O Po Ta O O Po Po O O Ta O O O O O Po", "tags": "1011111110001011000010010010010011111100010010001011111110001100110001112112111111112222111212121212212112212222211121222121221212221121112112221111111111111111111111111", "positions_angstrom": [[7.091, 0.586, 14.332], [1.604, 3.578, 8.853], [9.012, 1.883, 9.446], [2.37, 2.588, 11.574], [3.57, 9.499, 20.543], [8.451, 10.106, 10.436], [2.517, 2.838, 14.328], [5.383, 4.599, 10.683], [5.383, 9.055, 10.942], [5.848, 6.997, 9.216], [1.526, 3.075, 7.32], [8.261, 9.441, 5.588], [9.084, 2.827, 10.736], [1.726, 1.472, 7.254], [10.099, 6.628, 11.902], [10.101, 5.86, 13.294], [8.939, 3.014, 6.235], [4.393, 4.19, 7.262], [9.164, 0.213, 7.712], [5.529, 4.785, 6.203], [3.906, 0.682, 10.733], [5.599, 0.946, 6.417], [9.341, 0.075, 6.094], [10.148, 9.982, 12.597], [7.541, 5.536, 7.773], [2.897, 3.779, 6.656], [6.768, 0.112, 18.473], [0.413, 10.182, 5.832], [8.28, 0.438, 9.032], [5.485, 0.52, 14.326], [4.138, 5.215, 8.494], [7.196, 8.347, 6.221], [10.454, 3.648, 10.848], [6.536, 6.849, 12.194], [1.306, 0.379, 10.335], [0.926, 10.169, 13.58], [1.438, 9.376, 9.675], [9.161, 9.215, 17.627], [1.435, 9.415, 8.072], [3.192, 10.084, 6.184], [8.231, 4.339, 5.531], [0.634, 0.603, 14.881], [5.116, 2.912, 7.957], [6.744, 0.899, 8.747], [8.451, 6.968, 9.914], [7.1, 5.345, 6.213], [7.702, 2.66, 7.258], [7.386, 6.855, 8.717], [2.914, 8.859, 10.096], [7.171, 6.848, 5.533], [0.996, 4.524, 9.991], [4.797, 5.874, 9.845], [2.446, 1.008, 11.352], [7.916, 3.937, 10.793], [4.264, 9.776, 9.999], [10.019, 6.961, 10.313], [8.832, 0.175, 11.945], [1.708, 10.411, 6.816], [7.702, 8.119, 7.75], [9.097, 1.572, 5.443], [5.268, 4.484, 15.488], [4.654, 8.196, 13.434], [4.488, 10.1, 8.413], [6.295, 1.896, 7.555], [0.257, 8.383, 10.122], [2.22, 0.217, 12.761], [5.653, 8.899, 6.238], [4.717, 10.113, 6.804], [10.487, 3.394, 6.746], [0.218, 5.828, 9.39], [5.178, 7.758, 11.938], [4.169, 6.764, 11.092], [4.516, 5.904, 24.557], [1.099, 7.655, 18.813], [3.28, 6.368, 17.413], [5.955, 9.407, 23.03], [10.355, 9.387, 19.302], [0.798, 4.8, 13.499], [0.756, 5.983, 20.886], [7.311, 0.789, 20.325], [2.475, 7.688, 20.455], [7.48, 7.504, 15.939], [6.118, 2.288, 20.969], [6.083, 5.911, 20.94], [2.074, 5.906, 24.506], [0.704, 2.406, 23.025], [9.767, 9.406, 24.557], [4.84, 0.657, 22.739], [2.914, 8.269, 16.354], [4.012, 2.788, 18.09], [8.217, 5.557, 19.677], [10.089, 7.656, 22.742], [4.941, 9.456, 18.958], [4.841, 7.655, 22.743], [3.284, 2.652, 20.123], [10.09, 4.157, 22.741], [10.08, 6.067, 19.182], [2.074, 2.407, 24.498], [3.869, 7.717, 18.818], [8.62, 4.155, 24.134], [5.958, 2.406, 23.035], [6.832, 4.096, 20.243], [9.767, 5.906, 24.557], [7.284, 7.422, 20.371], [3.024, 4.609, 18.389], [4.84, 4.155, 22.743], [2.116, 0.654, 22.543], [5.31, 9.305, 16.657], [0.706, 5.907, 23.031], [2.074, 9.41, 24.503], [3.368, 4.154, 24.131], [7.325, 2.409, 24.513], [7.368, 4.152, 22.55], [6.609, 8.014, 18.572], [2.146, 4.336, 20.357], [10.201, 2.184, 19.232], [7.368, 0.662, 22.55], [0.362, 4.155, 19.075], [7.367, 7.656, 22.549], [4.515, 9.405, 24.554], [3.368, 0.654, 24.128], [0.904, 2.337, 20.909], [5.954, 5.905, 23.033], [5.723, 3.712, 18.717], [3.369, 7.654, 24.132], [7.325, 9.41, 24.503], [6.299, 9.408, 20.766], [2.118, 4.158, 22.544], [1.041, 9.339, 20.948], [8.62, 7.656, 24.133], [9.768, 2.405, 24.554], [10.089, 0.656, 22.739], [1.418, 8.715, 14.133], [6.886, 4.749, 15.792], [4.516, 2.404, 24.557], [3.27, 5.907, 20.703], [9.505, 6.421, 17.234], [2.495, 0.767, 20.371], [7.325, 5.907, 24.505], [9.232, 0.378, 20.074], [9.201, 7.864, 20.051], [2.118, 7.656, 22.548], [0.705, 9.406, 23.029], [8.621, 0.656, 24.133], [2.708, 4.23, 12.765], [9.039, 1.781, 11.986], [6.69, 4.754, 12.291], [2.119, 5.128, 10.956], [2.204, 2.288, 17.084], [9.226, 4.109, 16.205], [4.571, 5.792, 16.126], [7.673, 10.293, 15.616], [5.026, 4.428, 13.881], [1.579, 6.11, 16.36], [0.868, 7.974, 16.038], [8.519, 5.92, 15.708], [4.008, 0.739, 18.702], [4.89, 3.124, 16.267], [4.136, 9.55, 14.949], [0.956, 2.566, 15.588], [8.287, 2.682, 19.659], [7.671, 2.108, 14.614], [7.395, 9.084, 17.059], [8.635, 5.248, 13.708], [1.08, 0.548, 18.943], [10.03, 6.844, 14.651], [7.604, 10.402, 12.962], [9.647, 1.799, 17.273], [7.85, 2.693, 16.624]]}, "structure_after_r2SCAN": {"cell_angstrom": [10.5, 10.5, 30.0], "elements": "Si O O O O O O O O O Si O Si O O Si Si Si O O O O Si O O O O O Si O O Si O O O Si Si O O O O O O O O Si O Si O O Si Si Si O Si Si Si Si O O Si O O Si O O O Si O O Si O O O Hf Hf Hf O O Hf Hf O O O O Hf O O O Hf O O Hf O O O Hf O O Hf Hf Hf O Hf O O O O Hf O Hf O O O Hf Hf O O O O Hf O Hf O Hf O O O O Hf O O O O O O O Hf O O O O Hf Hf Po O Po O O O O O O O Po Ta O O Po Po O O Ta O O O O O Po", "tags": "1011111110001011000010010010010011111100010010001011111110001100110001112112111111112222111212121212212112212222211121222121221212221121112112221111111111111111111111111", "positions_angstrom": [[6.972, 0.238, 14.193], [1.604, 3.578, 8.853], [9.009, 1.851, 9.48], [2.134, 2.453, 11.633], [3.453, 8.912, 20.288], [8.476, 10.006, 10.351], [2.469, 2.663, 14.319], [5.43, 4.58, 10.615], [5.292, 9.054, 10.966], [5.848, 6.997, 9.216], [1.526, 3.075, 7.32], [8.261, 9.441, 5.588], [9.092, 2.662, 10.851], [1.726, 1.472, 7.254], [10.068, 6.484, 11.872], [10.069, 5.648, 13.222], [8.939, 3.014, 6.235], [4.393, 4.19, 7.262], [9.164, 0.213, 7.712], [5.529, 4.785, 6.203], [3.798, 0.674, 10.711], [5.599, 0.946, 6.417], [9.341, 0.075, 6.094], [10.069, 9.624, 12.561], [7.541, 5.536, 7.773], [2.897, 3.779, 6.656], [6.701, -0.407, 18.235], [0.413, 10.182, 5.832], [8.28, 0.438, 9.032], [5.371, 0.14, 14.186], [4.138, 5.215, 8.494], [7.196, 8.347, 6.221], [10.312, 3.698, 10.836], [6.456, 6.889, 12.21], [1.196, 0.298, 10.33], [0.855, 9.879, 13.513], [1.394, 9.316, 9.66], [9.08, 8.729, 17.378], [1.435, 9.415, 8.072], [3.192, 10.084, 6.184], [8.231, 4.339, 5.531], [0.551, 0.366, 14.769], [5.116, 2.912, 7.957], [6.744, 0.899, 8.747], [8.433, 6.884, 9.928], [7.1, 5.345, 6.213], [7.702, 2.66, 7.258], [7.386, 6.855, 8.717], [2.875, 8.83, 10.085], [7.171, 6.848, 5.533], [0.953, 4.479, 9.998], [4.809, 5.861, 9.822], [2.33, 0.892, 11.359], [7.74, 3.485, 11.119], [4.209, 9.772, 9.99], [10.006, 6.886, 10.298], [8.864, -0.031, 11.885], [1.708, 10.411, 6.816], [7.702, 8.119, 7.75], [9.097, 1.572, 5.443], [5.226, 3.845, 15.208], [4.398, 8.018, 13.377], [4.488, 10.1, 8.413], [6.295, 1.896, 7.555], [0.237, 8.3, 10.103], [2.144, -0.014, 12.71], [5.653, 8.899, 6.238], [4.717, 10.113, 6.804], [10.487, 3.394, 6.746], [0.228, 5.791, 9.358], [5.097, 7.722, 11.912], [4.12, 6.71, 11.041], [4.396, 5.33, 24.306], [0.993, 7.134, 18.57], [3.234, 5.791, 17.097], [5.835, 8.833, 22.779], [10.233, 8.831, 19.101], [0.777, 4.619, 13.455], [0.665, 5.436, 20.623], [7.204, 0.232, 20.119], [2.368, 7.101, 20.214], [7.318, 7.015, 15.755], [5.999, 1.727, 20.713], [5.978, 5.351, 20.683], [1.954, 5.332, 24.255], [0.584, 1.832, 22.774], [9.647, 8.832, 24.306], [4.72, 0.083, 22.488], [2.886, 7.733, 16.115], [3.944, 2.234, 17.883], [8.121, 4.992, 19.426], [9.969, 7.082, 22.491], [4.828, 8.868, 18.73], [4.721, 7.081, 22.493], [3.189, 2.091, 19.878], [9.97, 3.583, 22.49], [9.979, 5.502, 18.944], [1.954, 1.833, 24.247], [3.787, 7.108, 18.561], [8.5, 3.581, 23.883], [5.838, 1.832, 22.784], [6.74, 3.545, 20.034], [9.647, 5.332, 24.306], [7.182, 6.864, 20.132], [2.965, 4.07, 18.126], [4.72, 3.581, 22.492], [1.996, 0.08, 22.292], [5.206, 8.844, 16.486], [0.586, 5.333, 22.78], [1.954, 8.836, 24.253], [3.248, 3.58, 23.88], [7.205, 1.835, 24.262], [7.248, 3.578, 22.299], [6.523, 7.491, 18.34], [2.046, 3.768, 20.111], [10.093, 1.615, 19.014], [7.248, 0.088, 22.299], [0.27, 3.593, 18.822], [7.247, 7.082, 22.298], [4.395, 8.831, 24.303], [3.248, 0.08, 23.878], [0.814, 1.769, 20.659], [5.834, 5.331, 22.782], [5.668, 3.178, 18.467], [3.249, 7.08, 23.881], [7.205, 8.836, 24.253], [6.19, 8.85, 20.52], [1.998, 3.584, 22.294], [0.94, 8.785, 20.704], [8.5, 7.082, 23.882], [9.648, 1.831, 24.303], [9.969, 0.082, 22.488], [1.366, 8.462, 14.107], [6.778, 4.302, 15.566], [4.396, 1.83, 24.306], [3.169, 5.327, 20.466], [9.445, 6.062, 17.046], [2.383, 0.191, 20.127], [7.205, 5.333, 24.255], [9.124, -0.168, 19.854], [9.095, 7.301, 19.826], [1.998, 7.082, 22.297], [0.585, 8.832, 22.778], [8.501, 0.082, 23.882], [2.649, 4.056, 12.762], [9.322, 1.524, 11.999], [6.601, 4.724, 12.289], [2.083, 5.01, 10.993], [2.163, 1.712, 16.896], [9.06, 3.736, 16.227], [4.334, 5.11, 15.664], [7.554, 9.786, 15.37], [5.111, 3.696, 13.576], [1.464, 5.62, 16.173], [0.816, 7.534, 15.964], [8.414, 5.5, 15.563], [3.921, 0.175, 18.476], [4.914, 2.509, 16.053], [3.96, 9.281, 14.902], [0.896, 2.262, 15.502], [8.181, 2.13, 19.424], [7.58, 1.714, 14.587], [7.295, 8.638, 16.85], [8.648, 4.91, 13.602], [0.97, -0.021, 18.694], [9.918, 6.605, 14.569], [7.529, 10.269, 12.761], [9.534, 1.349, 17.054], [7.733, 2.265, 16.564]]}, "run_times": ["melt and quench of 2 cells with the learned potential PET-MAD, 64 runs (169 atoms): 2,143 to 4,948 s each on 4 vCPUs (AMD EPYC, Intel Xeon).", "r²SCAN relaxation, 128 runs (169 atoms): 543 to 2,041 s each on 16 vCPUs (AMD EPYC, Intel Xeon).", "HSE06 single point, 4 runs (169 atoms): 779 to 1,603 s each on 16 vCPUs (AMD EPYC)."]}